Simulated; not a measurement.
{"subject": "Diffusion of one Na adatom on Cu(100)", "series": ["Adatoms on Cu(100), in which the adatom changes", "Na adatoms on metals' fcc (100) faces, in which the substrate's metal changes"], "substrate": "The cell has Cu₈₀ and one adatom, in 10.07 × 10.07 Å at 90°, and is 22.6 Å high. It was cut from the fcc crystal (a = 3.561 Å in r²SCAN+rVV10), with close-packed rows along x, and its lowest 32 atoms are held. The clean slab was relaxed in each semilocal method, also from one random shake, which found nothing lower by over 0.02 eV. No other reconstruction was tried, whatever the real face does.", "method": {"r²SCAN+rVV10": "Plane-wave PAW in the DFT code, with a cutoff of 450 eV (the middle of a smooth one), 3 × 3 k-points centred on Γ, Gaussian smearing of 0.15 eV extrapolated to zero, and a dipole correction. Sites and saddles were run without spin, unless a test of each found a lower magnetic state. Each site and saddle is converged to 0.03 eV/Å on DFT's own forces, and each saddle's DFT curvature along its path is negative or nearly zero, unless a doubt says otherwise. Forces had an SCF tolerance of 1e-6 eV an atom, which is looser than the default. Each energy had the default, and the program's search for lower electronic states.", "PBEsol": "Converged in the same way at its own lattice constant (+0.1%), with a cutoff of 420 eV. Its points began at r²SCAN+rVV10's, and it had no search of its own for other sites or paths.", "RPBE": "Converged in the same way at its own lattice constant (+3.2%), with a cutoff of 420 eV. Its points began at r²SCAN+rVV10's, and it had no search of its own for other sites or paths.", "search": "The learned potential PET-MAD-S v1.6.0, corrected to this case's 7 r²SCAN+rVV10 points, proposed the structures. From 5 unlike places it found 1 site and traced 1 path between sites, and 2 exchanges with one surface atom, of which DFT followed the lowest if it came within about 0.6 eV of the hops. Every energy here is DFT's, but which sites a saddle joins, and the stability of each point in other directions, rest on that corrected potential. An exchange that DFT didn't follow can still end far below the adatom's lowest site.", "left_out": "The energies have no zero-point or thermal part, and no spin–orbit coupling. The cell is neutral, and the surface has no defects but those named."}, "known_errors": ["Against 87 measured barriers on flat faces, mostly of metals, r²SCAN+rVV10's median error is 26% (0.08 eV), more often too high than too low, which misses our mark of 20%. Between cases that share an adatom or a substrate and differ by over 0.1 eV, it has the right order in 169 of 186 pairs, with a mean error of 47% of the mean difference. The measurements have errors too, and those of different laboratories sometimes differ severalfold. On the 67 that all three have, the median errors are 25% in r²SCAN+rVV10, 26% in PBEsol and 19% in RPBE.", "Against 26 measured adsorption energies of metal atoms, nearly all on metals, r²SCAN+rVV10's median error is 26% (0.53 eV; always guessing the measured median gives 15%), and it binds too strongly in 21. That misses our mark of 10%.", "A harder search from other starts, begun on another potential, was made for 24 random cases of this sort. It changed none of 31 barriers by over 0.03 eV, and 2 more had a value in only one of the searches. Rearranged structures are only met by chance, and it met one over 0.1 eV below the usual search's lowest in 1 of those cases. In one its lowest site was 1.6 eV (20%) higher.", "In 15 random cases on flat metals, two more layers with a finer k-mesh and more vacuum changed barriers by a mean of 0.01 eV (2% of their mean size) and at most 0.03 eV, and adsorption energies by a mean of 0.04 eV (1% or less of their mean size) and at most 0.14 eV. In 1 case the larger cell gave no barrier. In one more the two cells' lowest sites were unlike structures, 2.8 eV apart.", "In 11 random cases on flat metals, a wider cell changed barriers by a mean of 0.01 eV (3% of their mean size) and at most 0.07 eV, and adsorption energies by a mean of 0.04 eV (1% of their mean size) and at most 0.11 eV. In one more the two cells' lowest sites were unlike structures, 1.1 eV apart."], "meanings": "An adsorption energy is from the clean slab and the free atom, and is negative where the atom binds. A barrier for hopping is the highest saddle on the lowest route that was found from the adatom's lowest site to a copy of it, less that site's energy. A structure counts as rearranged, and not as a site, if an atom of the slab has left its place, or if the adatom lies over 2 Å below where it would touch the slab from above (by covalent radii).", "energies_eV": {"barrier for hopping, in the easiest direction": {"r²SCAN+rVV10": 0.076, "PBEsol": 0.083, "RPBE": 0.084}, "adsorption energy": {"r²SCAN+rVV10": -2.073, "PBEsol": -2.031, "RPBE": -1.616}}, "agreement_between_methods": ["The barrier for hopping spans 0.008 eV among these 3 methods, or 10% of their mean size.", "The adsorption energy spans 0.457 eV among these 3 methods, or 24% of their mean size.", "They agree on the sign of each energy that more than one of them gives."], "rates_per_second": {"about": "At 25, 100, 250 and 400 °C, for crossing one copy of that saddle from the site that its barrier counts from, by transition-state theory with no tunnelling or recrossing. Every method takes r²SCAN+rVV10's prefactors, which treat the adatom alone, on a held slab, as a quantum harmonic oscillator. The prefactors haven't been checked against measurements, and an error of 0.1 eV in a barrier changes a rate 49-fold at 25 °C and 5.6-fold at 400 °C.", "hopping, in the easiest direction": {"prefactor": "1.9e12, 1.9e12, 1.9e12, 1.9e12 (from vibrations of 1.9, 1.9 and 5.1 THz at the site, and 1.8 and 5.3 THz across the saddle)", "note": "The barrier is under 3 kT from 25 °C in r²SCAN+rVV10, and from 100 °C in PBEsol and RPBE. The motion is then no longer by separate hops, and the rate is only a scale.", "r²SCAN+rVV10": "9.7e10, 1.8e11, 3.5e11, 5.0e11", "PBEsol": "7.4e10, 1.4e11, 3.0e11, 4.5e11", "RPBE": "7.1e10, 1.4e11, 2.9e11, 4.4e11", "fastest_over_slowest": "1.4, 1.3, 1.2, 1.1"}}, "routes_in_r²SCAN+rVV10": {"barrier for hopping, in the easiest direction": "Routes of this height span the whole plane. On the corrected potential one of them has 1 move, of 2.5 Å, and advances by (0.0, 2.5) Å."}, "sites_and_saddles_in_r²SCAN+rVV10": {"lowest site": {"place": "a fourfold hollow", "nearest_neighbours_A": "4 Cu at 2.94", "height_over_the_clean_slab's_outermost_atom_A": 2.33, "most_displaced_atom_of_the_slab": "Cu, by 0.03 Å", "adatom's_Bader_charge_e": 0.82, "adatom's_Hirshfeld_moment_muB": 0.0, "change_in_the_work_function_eV": -1.28, "atoms_around_the_adatom_A": "Na 0.00 0.00 0.00; Cu 1.25 -1.25 -2.35; Cu -1.26 -1.25 -2.34; Cu 1.25 1.26 -2.34; Cu -1.26 1.26 -2.34; Cu 0.00 0.01 -4.09"}, "saddle of the hop": {"energy_over_the_lowest_site_eV": 0.076, "place": "a bridge", "nearest_neighbours_A": "1 Cu at 2.72, 1 Cu at 2.80", "height_over_the_clean_slab's_outermost_atom_A": 2.4, "most_displaced_atom_of_the_slab": "Cu, by 0.07 Å", "adatom's_Bader_charge_e": 0.83, "adatom's_Hirshfeld_moment_muB": 0.0, "change_in_the_work_function_eV": -1.35, "adatom's_rough_share_of_the_motion_along_the_path": 0.99, "atoms_around_the_adatom_A": "Na 0.00 0.00 0.00; Cu -1.15 0.00 -2.47; Cu 1.37 0.00 -2.44; Cu -1.13 -2.49 -2.38; Cu -1.13 2.50 -2.38; Cu 1.37 -2.49 -2.38; Cu 1.37 2.50 -2.38"}}, "clean_surface": {"work_function_eV": {"r²SCAN+rVV10": 4.6, "PBEsol": 4.63, "RPBE": 4.31}, "top_layer's_d_band_centre_from_the_Fermi_level_eV": {"r²SCAN+rVV10": {"Cu": -2.51}}}, "free_atom": {"moment_muB": {"r²SCAN+rVV10": 1.0, "PBEsol": 1.0, "RPBE": 1.0}}, "run_times": ["r²SCAN+rVV10 relaxation of a bulk metal in the DFT code (1 atoms): 8 s on 8 vCPUs (AMD EPYC).", "r²SCAN+rVV10 relaxation of a clean slab (80 atoms): 375 s on 16 vCPUs (AMD EPYC).", "search for sites and paths on the learned potential PET-MAD-S v1.6.0 (81 atoms): 120 s on 8 vCPUs (Intel Xeon).", "r²SCAN+rVV10 single points that steer the search in the DFT code (81 atoms): 167 s on 16 vCPUs (AMD EPYC).", "search for sites and paths on the learned potential PET-MAD-S v1.6.0, corrected to the DFT points so far, 5 runs (81 atoms): 49 to 333 s each on 8 vCPUs (AMD EPYC, Intel Xeon).", "r²SCAN+rVV10 points that settle a minimum, and its search for lower states, in the DFT code (81 atoms): 366 s on 16 vCPUs (AMD EPYC).", "r²SCAN+rVV10 points that settle a saddle, and its search for lower states, in the DFT code (81 atoms): 426 s on 16 vCPUs (AMD EPYC).", "r²SCAN+rVV10 single point of a clean slab, with the search for lower states, in the DFT code (80 atoms): 395 s on 16 vCPUs (AMD EPYC).", "r²SCAN+rVV10 states of a free atom in the DFT code (1 atoms): 26 s on 8 vCPUs (AMD EPYC).", "r²SCAN+rVV10 single points for the adatom's vibrations in the DFT code, 2 runs (81 atoms): 144 to 166 s each on 16 vCPUs (AMD EPYC).", "PBEsol relaxation of a bulk metal in the DFT code (1 atoms): 7 s on 8 vCPUs (AMD EPYC).", "PBEsol relaxation of a clean slab, 2 runs (80 atoms): 21 to 191 s each on 16 vCPUs (AMD EPYC).", "PBEsol single point of a clean slab, with the search for lower states, in the DFT code (80 atoms): 195 s on 16 vCPUs (AMD EPYC).", "PBEsol states of a free atom in the DFT code (1 atoms): 9 s on 8 vCPUs (AMD EPYC).", "PBEsol points that settle a minimum, and its search for lower states, in the DFT code (81 atoms): 208 s on 16 vCPUs (AMD EPYC).", "PBEsol points that settle a saddle, and its search for lower states, in the DFT code (81 atoms): 219 s on 16 vCPUs (AMD EPYC).", "RPBE relaxation of a bulk metal in the DFT code (1 atoms): 6 s on 8 vCPUs (AMD EPYC).", "RPBE relaxation of a clean slab, 2 runs (80 atoms): 19 to 221 s each on 16 vCPUs (AMD EPYC).", "RPBE single point of a clean slab, with the search for lower states, in the DFT code (80 atoms): 235 s on 16 vCPUs (AMD EPYC).", "RPBE states of a free atom in the DFT code (1 atoms): 10 s on 8 vCPUs (AMD EPYC).", "RPBE points that settle a minimum, and its search for lower states, in the DFT code (81 atoms): 212 s on 16 vCPUs (AMD EPYC).", "RPBE points that settle a saddle, and its search for lower states, in the DFT code (81 atoms): 251 s on 16 vCPUs (AMD EPYC)."]}